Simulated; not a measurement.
{"formula": "Cs3AmSb2O6", "space_group": "P-3m1", "property": "magnetic ground state among collinear orders", "method": {"name": "r²SCAN", "program": "dft", "known_error": "On compounds of Ce, Yb and the actinides in our tests, it told rightly whether a magnet has a net moment or is an antiferromagnet in 29 of 41, and gave moments to 30 of 43 that have no magnetic order."}, "notes": ["The moments are spins alone, and a site's is that within a sphere whose radius is about 0.4 of its atom's shortest bond.", "The values with spin–orbit coupling rest on a further run, with no atom moved and the spins started along c. All the others leave it out.", "Nearly all the compounds of Am from which the hull is built are copies of like elements' compounds, so a missing competing phase is likelier than usual.", "A partly filled 5f shell has several states in r²SCAN, and a calculation can end in one that is up to 0.1 eV per atom above the lowest, with another gap and another ranking of the magnetic orders. In our tests against measurement, r²SCAN bound trivalent americium too weakly, by about 0.8 eV for each Am atom, and tetravalent by 0.4. So it can make americium divalent where it really isn't.", "The moments on americium are the spins alone, without the orbital moment. In trivalent americium, the usual kind, the orbital moment cancels the spin, so americium may really have no moment.", "r²SCAN puts the filled 5f levels of americium too high and the empty ones too low, so the real gap may be much wider than r²SCAN's, as it was by 1.5 to 2 eV in our tests of three dioxides.", "The ground state's two gaps alone don't show whether spin–orbit coupling has inverted the bands.", "With spin–orbit coupling a gap in r²SCAN is usually too narrow, unless the bands are inverted, so it needn't be nearer the real one than the gap without."], "caution": "Some of these results are doubtful; see the notes after them.", "structure": {"cell": {"a": 6.358, "c": 7.9}, "sites": [["Cs", "1a", 0, 0, 0], ["Cs", "2d", "1/3", "2/3", 0.3286], ["Am", "1b", 0, 0, 0.5], ["Sb", "2d", "1/3", "2/3", 0.7849], ["O", "6i", 0.1765, 0.8235, 0.6717]], "relaxed_in": "r²SCAN", "starting_structure": "a guess, made by putting other elements into another crystal's structure, with its cell estimated from like compounds, by learned potentials and a fit to DFT's volumes"}, "values": {"magnetic_order": "ferromagnetic", "kind_of_order_is_decided_in_this_method": false, "net_moment_μB_per_formula_unit": 6.0, "magnetisation_T": 0.25, "site_moments_μB": {"Am": 5.46}, "with_spin_orbit": {"sizes_of_spin_moments_μB": {"Am": 5.27}, "net_spin_moment_μB_per_formula_unit": 5.82}, "without_it_on_the_same_k_points": {"sizes_of_spin_moments_μB": {"Am": 5.46}, "net_spin_moment_μB_per_formula_unit": 6.0}, "list_of_orders": [{"order": "parallel spins", "energy_meV_per_magnetic_atom": 0}, {"order": "spins opposed in none of the Am–Am pairs at 6.36 Å and all at 7.90 Å", "energy_meV_per_magnetic_atom": 0.1}, {"order": "spins opposed in 2/3 of the Am–Am pairs at 6.36 Å and all at 7.90 Å", "energy_meV_per_magnetic_atom": 2.0}, {"order": "spins opposed in 2/3 of the Am–Am pairs at 6.36 Å and none at 7.90 Å", "energy_meV_per_magnetic_atom": 2.1}]}, "ground_state": {"method": "r²SCAN", "program": "dft", "energy_above_hull_meV_per_atom": 0}, "notes_on_the_results": {"notes": ["By their coarse meshes of k-points, the list's energies can be several meV off.", "The magnetic order is undecided, since the lowest states are too close to rank with confidence. One of them has opposed spins and no net moment, and the values are for another.", "This is the lowest state found from four collinear starts. The list's distances and energies, per Am, are from rougher runs with fewer k-points, on the structure relaxed from parallel spins. With the full k-points, and relaxed only where that promised a gain, the best other state lies 0.1 meV per Am higher. The gap depends on the order: in r²SCAN and on the same k-points, another state, with opposed spins and no net moment, has a gap that is 0.05 eV wider. In the rougher runs, an opposed order at +2.1 meV per Am has a gap in r²SCAN that is 0.12 eV wider than parallel spins'."]}}